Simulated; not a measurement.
{"formula": "MgZn2O3", "space_group": "Cc", "property": "pair of antisites", "of": {"defect": "Mg and Zn on each other's sites", "charge": 0}, "method": {"name": "r²SCAN supercell, relaxed in a fixed cell", "program": "dft", "known_error": "It wasn't checked against measurement; in our tests larger cells changed it by up to 0.52 eV, and may change it by more where the two atoms aren't neighbours or leave their sites."}, "notes": ["Two nearby atoms of unlike elements, from among Mg and Zn, were exchanged in a supercell of 96 atoms that repeats every 11.2 Å, and all atoms were relaxed in the fixed cell.", "Only the neutral defect was calculated, though in a crystal with a gap a charged one may cost less.", "An element's sites are numbered in the order in which the structure lists them.", "The remaining notes are on the crystal's structure and ground state.", "The gap of an oxide of Zn, Cd, In or tetravalent Sn in r²SCAN is often half the real one."], "structure": {"cell": {"a": 5.576, "b": 9.65, "c": 5.587, "beta": 109.62}, "sites": [["Mg", "4a", 0, 0.0844, 0], ["Zn", "4a", 0.0005, 0.2495, 0.5022], ["Zn", "4a", 0.0031, 0.4174, 0.0023], ["O", "4a", 0.3742, 0.0837, 0.1265], ["O", "4a", 0.377, 0.25, 0.6264], ["O", "4a", 0.3783, 0.4184, 0.1275]], "relaxed_in": "r²SCAN", "starting_structure": "a calculated one from the Alexandria database"}, "values": {"energy_to_exchange_two_nearby_atoms_eV": 0.02}, "ground_state": {"method": "r²SCAN", "program": "dft", "energy_above_hull_meV_per_atom": 47, "magnetic_order": "none"}, "notes_on_the_results": {"notes": ["The cheapest pair is Mg–Zn2 (3.20 Å), whose exchange takes 0.02 eV.", "The mean distance to the atoms that were nearest to each site goes from 1.96 to 1.97 Å with Zn on Mg's site (4 O) and from 1.98 to 1.96 Å with Mg on Zn2's site (4 O).", "The crystal's gap in r²SCAN is 2.03 eV, and the swap leaves no level deep in it, and no free electrons or holes.", "A learned potential (PET-OMat) gave DFT its first guesses, and found no other low minimum by pushing the atoms around this pair, leaving aside any in which it goes back. Also relaxed: Mg–Zn1 (3.21 Å), at the same energy; Mg–Zn2 (3.21 Å), at the same energy; Mg–Zn1 (3.22 Å), at the same energy; Mg–Zn2 (3.23 Å), at the same energy."]}, "run_times": {"this_property": ["The learned potential PET-OMat, relaxations of a supercell with an antisite pair (96 atoms, 5 defect positions): 48 s on 16 vCPUs (AMD EPYC).", "r²SCAN relaxation in a fixed cell, 6 runs (96 atoms, 4 k-points, 4 steps): 19 to 25 s each on 16 vCPUs (AMD EPYC), summing to 2.2 min.", "r²SCAN single point, 15 runs (96 atoms): from 26 s (4 k-points, spin-polarised) to 73 s (16 k-points) on 16 vCPUs (AMD EPYC), summing to 9.1 min.", "r²SCAN single point, 2 runs (12 atoms): 7 s (32 k-points) and 14 s (128 k-points) on 4 vCPUs (AMD EPYC).", "Together these used 3.2 vCPU-hours.", "Its runs, timed or not, include those on the perfect crystal."]}}